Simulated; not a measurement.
{"material": "amorphous Ta₃₈Ti₃₇Ni₂₅", "nominal_atomic_percent": {"Ni": 25.0, "Ta": 38.0, "Ti": 37.0}, "how_its_cells_were_made": "The learned potential PET-MAD-S 1.6 cooled 6 melts of about 100 atoms (starting temperature 2000 to 2500 K) at 16 to 19 K/ps, with its pressure corrected to DFT's, to 45% of their starting temperature, and then to 300 K in a few ps. VASP, in r²SCAN at one k-point, without spin, then relaxed each glass's atoms and volume at 0 K. So fast a quench leaves more disorder than a real glass has, and the composition may really crystallise or unmix.", "cell": "Number 4 of 6. One cell's values scatter about the glass's.", "atoms_in_the_cell": {"Ni": 25, "Ta": 38, "Ti": 37}, "structure": {"method": "A learned potential's quench, relaxed in r²SCAN by VASP.", "cubic_cell_side_angstrom": 11.677, "positions_angstrom": {"Ni": [[4.98, 0.49, 3.97], [5.82, 5.67, 8.53], [0.0, 7.66, 1.55], [9.85, 6.38, 0.5], [2.12, 2.32, 7.1], [1.51, 4.37, 2.86], [11.37, 2.67, 11.62], [3.93, 10.21, 11.19], [9.52, 7.23, 9.87], [11.23, 8.03, 4.95], [0.1, 0.79, 8.16], [3.51, 9.5, 8.74], [2.12, 6.72, 5.81], [0.51, 0.13, 0.48], [5.4, 8.35, 7.88], [11.41, 6.07, 8.64], [4.4, 1.81, 1.72], [7.54, 10.59, 7.21], [1.71, 4.94, 7.48], [7.51, 7.16, 8.03], [3.73, 8.75, 1.68], [8.01, 1.86, 11.05], [6.9, 10.69, 4.36], [8.38, 0.02, 9.24], [2.93, 0.68, 11.45]], "Ta": [[9.88, 0.76, 1.35], [9.69, 0.61, 4.19], [11.38, 3.38, 7.9], [2.41, 6.6, 1.04], [8.41, 10.24, 2.36], [9.66, 3.26, 5.77], [8.17, 3.24, 3.45], [1.91, 9.07, 3.75], [6.31, 3.46, 9.67], [2.78, 11.38, 5.04], [1.04, 8.17, 7.89], [1.95, 11.04, 7.6], [3.62, 4.53, 5.4], [8.89, 5.17, 7.89], [6.66, 3.81, 6.49], [9.08, 9.67, 5.14], [0.35, 1.37, 5.6], [11.19, 2.69, 3.04], [9.88, 7.99, 7.32], [5.48, 6.77, 1.15], [9.06, 3.56, 0.8], [4.71, 9.6, 3.97], [5.78, 10.04, 1.16], [2.64, 2.2, 3.82], [5.64, 0.92, 11.33], [10.31, 5.13, 3.43], [7.88, 8.24, 0.41], [10.39, 4.6, 10.29], [11.16, 5.87, 6.19], [7.24, 1.23, 5.45], [6.83, 7.95, 3.32], [3.79, 4.44, 2.07], [6.3, 3.73, 1.03], [3.82, 6.88, 3.68], [11.02, 9.93, 2.96], [9.6, 0.4, 7.0], [6.05, 5.29, 3.7], [3.85, 2.99, 11.07]], "Ti": [[8.39, 6.14, 5.21], [5.15, 10.96, 6.63], [6.46, 1.16, 8.22], [6.85, 8.58, 6.12], [7.61, 5.74, 10.73], [0.05, 10.27, 5.83], [10.84, 10.03, 8.8], [3.35, 11.36, 2.11], [5.45, 2.78, 3.82], [0.13, 5.02, 1.01], [0.88, 3.97, 5.25], [3.79, 3.85, 8.3], [8.77, 2.6, 8.63], [8.14, 9.16, 9.18], [3.88, 0.77, 9.03], [7.04, 0.99, 2.25], [5.4, 6.39, 6.17], [1.47, 9.52, 0.89], [0.99, 6.55, 3.55], [1.51, 2.07, 9.74], [9.65, 7.76, 2.89], [3.44, 6.68, 8.26], [3.38, 8.78, 6.26], [4.49, 1.93, 6.32], [0.21, 7.41, 10.73], [3.01, 8.04, 10.63], [7.99, 11.04, 11.46], [5.75, 7.89, 10.26], [1.52, 10.63, 10.12], [1.73, 5.03, 10.14], [4.51, 5.48, 10.69], [0.8, 0.29, 3.0], [8.02, 5.82, 1.97], [10.33, 9.66, 0.12], [5.71, 10.44, 9.53], [1.74, 2.33, 1.1], [10.47, 0.79, 10.25]]}}, "density": {"method": "The volume that VASP's r²SCAN gave after the learned potential's quench.", "known_error": "Against 31 measured amorphous metals it was 3% high on average, and its root-mean-square error in a change was 9%.", "g_per_cm3": 10.5}, "resistivity": {"method": "Calculated by the Kubo–Greenwood formula, in r²SCAN without spin, by our plane-wave PAW DFT code, at 500 eV on a shifted 3×3×3 mesh. The formula's delta function is broadened to a half-width of 0.1 eV at 1/e of its height. The conductivity is averaged over the axes. The structure is VASP's relaxed one, with no thermal motion, so the temperature enters only by the Fermi function. Spin–orbit coupling, localisation beyond the cell, and a real sample's impurities, voids and surfaces are left out.", "known_error": "It narrowly missed our bar on 93 measured amorphous metals with under 40% of Mn, Fe and Co. It was about 10% low on average, and the root-mean-square error of the logarithm was 26% (32% among films), against 53% for one constant. By a split made afterwards, the 71 that are based on transition metals give 21% against 28%, with 83% of clearly different pairs in the right order, where our bar is 85%. All ten that measure over 300 µΩ cm came out at 0.4 to 0.7 of that. Only one of the 93 held nitrogen, and none was a boride or phosphide of an early transition metal.", "at_300_k_microohm_cm": 165.0, "at_other_broadenings_microohm_cm": {"0.05 eV": 168.0, "0.2 eV": 162.0, "0.4 eV": 155.0}, "notes_on_the_results": {"cautions": ["Among the checked alloys that were calculated at 100 to 200 µΩ cm, one constant did as well as this method (22%), so a small difference from another such alloy may not be real."]}}, "density_of_states": {"method": "Our sums over the same levels, in r²SCAN without spin, by our plane-wave PAW DFT code, each broadened by exp(−x²/s²) with s = 0.15 eV, and counting both spins.", "known_error": "It wasn't checked against measurements. A measured Sommerfeld coefficient is larger than the bare one, by the electrons' coupling to vibrations and spins.", "at_the_fermi_level_per_ev_and_atom": 0.98}, "run_times": ["r²SCAN ground state and Kubo–Greenwood sums in our DFT code (100 atoms): 408 s on 16 vCPUs (AMD EPYC)."]}